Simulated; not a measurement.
{"series": "Pt(cyclo[CH2CH2CHCHCH2CHCHCH])*, on the clean faces of conductors", "what_changes": "the face", "about": "These values are gathered from the members' own records, and the series may have further members that aren't given here. A pair of members is compared in the methods that have both. The methods disagree on it if two put it in opposite orders, each by more than any stated margin, and it's otherwise too close to tell if one is within that margin. Signs are counted likewise. A percentage is null where the mean size is within the margin. Agreement between methods doesn't show that they're right.", "quantities": [{"quantity": "the energy of Pt(solid) + 8 CH4(g) → Pt(cyclo[CH2CH2CHCHCH2CHCHCH])* + 10.5 H2(g), in eV", "methods_and_checks": ["Plane-wave PAW DFT. rev-vdW-DF2 made the structures and vibrations, from starts that learned potentials proposed, and r²SCAN+rVV10, optB88-vdW and RPBE are single points on those structures. optB88-vdW is close kin to rev-vdW-DF2, so their agreement shows little, and RPBE has no dispersion, so it binds large fragments too weakly. A star marks what is adsorbed. Each fragment is alone in its cell on a clean face, where a film that grows is crowded and rough. Energies are electronic, with no zero-point energy unless they say so. Against 9 binding energies of H, O and small molecules on Ru, Rh and Ir, derived from measurements, the mean absolute error was 0.33 eV (29% of the mean size) in rev-vdW-DF2, 0.49 (43%) in r²SCAN+rVV10, 0.33 (29%) in optB88-vdW and 0.29 (25%) in RPBE. In rev-vdW-DF2, all of them were too strong. RPBE's error is mostly that of NH₃ and two alkanes, which it binds too weakly or not at all. In rev-vdW-DF2, 7 differences between them of over 0.2 eV (0.61 on average) were 25% off, and 100% had the right sign. So rev-vdW-DF2 missed our pass mark (0.2 eV and 25%, with differences under 50% off and 85% right in sign). Trends between faces are barely tested. No measured case had a halogen, a precursor or a large ligand, or was on Mo or a compound. In all 26 whole reactions that were checked against tabulated enthalpies (of metal halides, carbonyls and RuO₄), all four methods put the way from the gaseous precursor to the film too far uphill, by a mean 1.6 to 1.9 eV a molecule (47% to 57% of the mean size). Their spread doesn't show this error, and how it's shared among the steps is unknown."], "members": [{"member": "Pt(111)", "rev-vdW-DF2": 6.74, "r²SCAN+rVV10": 7.36, "optB88-vdW": 6.71, "RPBE": 9.44}, {"member": "PtSi(011)", "rev-vdW-DF2": 6.22, "r²SCAN+rVV10": 6.85, "optB88-vdW": 6.24, "RPBE": 8.75}], "agreement": {"margin": 0.05, "all methods but RPBE": {"on_each_member's_sign": {"agree": 2, "disagree": 0}, "on_each_pair's_order": {"agree": 1, "disagree": 0}}, "all methods": {"on_each_member's_sign": {"agree": 2, "disagree": 0}, "on_each_pair's_order": {"agree": 1, "disagree": 0}}, "r²SCAN+rVV10 against rev-vdW-DF2": {"on_each_member's_sign": {"agree": 2, "disagree": 0}, "on_each_pair's_order": {"agree": 1, "disagree": 0}, "mean_difference": 0.625, "mean_absolute_difference_as_percent_of_the_mean_size": 9.6, "mean_absolute_difference_in_changes_between_members_as_percent_of_their_mean_size": 1.9}, "optB88-vdW against rev-vdW-DF2": {"on_each_member's_sign": {"agree": 2, "disagree": 0}, "on_each_pair's_order": {"agree": 1, "disagree": 0}, "mean_difference": -0.005, "mean_absolute_difference_as_percent_of_the_mean_size": 0.4, "mean_absolute_difference_in_changes_between_members_as_percent_of_their_mean_size": 9.6}, "RPBE against rev-vdW-DF2": {"on_each_member's_sign": {"agree": 2, "disagree": 0}, "on_each_pair's_order": {"agree": 1, "disagree": 0}, "mean_difference": 2.61, "mean_absolute_difference_as_percent_of_the_mean_size": 40.4, "mean_absolute_difference_in_changes_between_members_as_percent_of_their_mean_size": 32.7}}}]}